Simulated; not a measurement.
{"formula": "HfSnGe2O7", "space_group": "C2", "property": "band gap under pressure", "method": {"name": "r²SCAN, from cells of slightly less and more volume with the shape and atoms relaxed, at 0 K", "program": "dft", "known_error": "In our tests of r²SCAN on nine mostly stiff crystals without moments, the gap's dE/d ln V was on average 1.0 eV from the measured one and its dE/dP 7 meV per GPa, though a soft crystal's error per GPa can be many times that."}, "notes": ["The slopes leave out spin–orbit coupling, which can change them.", "The remaining notes are on the crystal's structure and ground state.", "The gap in r²SCAN is typically 20 to 30% too narrow, by our tests."], "caution": "Some of these results are doubtful; see the notes after them.", "structure": {"cell": {"a": 7.192, "b": 8.66, "c": 4.863, "beta": 100.42}, "sites": [["Hf", "2a", 0, 0, 0], ["Sn", "2a", 0, 0.4011, 0], ["Ge", "4c", 0.2193, 0.6819, 0.4315], ["O", "2b", 0, 0.6144, 0.5], ["O", "4c", 0.1253, 0.1972, 0.2472], ["O", "4c", 0.1869, 0.8484, 0.2246], ["O", "4c", 0.1981, 0.0314, 0.7528]], "relaxed_in": "r²SCAN", "starting_structure": "a calculated one from the Open Quantum Materials Database"}, "values": {"gap_slope_with_pressure_meV_per_GPa": 9.8, "gap_slope_with_log_volume_eV": -0.85, "least_direct_gap_slope_with_log_volume_eV": -0.69, "hydrostatic_bulk_modulus_GPa": 86.7}, "ground_state": {"method": "r²SCAN", "program": "dft", "energy_above_hull_meV_per_atom": 90, "band_gap_eV": 3.3, "band_gap_with_spin_orbit_eV": 3.28, "magnetic_order": "none"}, "notes_on_the_results": {"notes": ["With 2% less and more volume (steps of 0.02 in ln V), and the shape and atoms relaxed, the pressure changes by +1.70 and −1.77 GPa, which is a bulk modulus of 86.7 GPa. Each 1% of volume changes a by 0.23%, b by 0.72% and c by 0.10%, and the angles too.", "The r²SCAN gap changes by +21 meV when squeezed and by −13 meV when stretched, so dE/d ln V is −0.85 eV and dE/dP is 9.8 meV per GPa. The two sides differ, so that slope is rough.", "The least direct gap changes by +16 meV when squeezed and by −11 meV when stretched, so its dE/d ln V is −0.69 eV and its dE/dP is 8.0 meV per GPa.", "Its elastic constants didn't settle whether the structure is mechanically stable, and these results are for it with its symmetry kept.", "A slope of under 1 eV in the volume is within the method's error, so even its sign is unsure."]}, "run_times": {"this_property": ["r²SCAN relaxation in a fixed cell, 7 runs (11 atoms, 288 k-points): from 14 s (2 steps) to 41 s (6 steps) on 16 vCPUs (AMD EPYC), summing to 3.3 min.", "r²SCAN single point with band energies, 3 runs (11 atoms): from 18 s (60 k-points, bands at 46 k-points) to 25 s (75 k-points, bands at 82 k-points) on 4 vCPUs (AMD EPYC), summing to 65 s.", "Together these used 57 vCPU-minutes."]}}